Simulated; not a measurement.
{"formula": "ScRu2Si", "space_group": "Fm-3m", "property": "Mössbauer parameters", "of": {"nucleus": "99Ru"}, "method": {"name": "r²SCAN", "program": "dft", "known_error": "In our tests its isomer shifts missed 11 measured ones by 0.06 mm/s on average, of a range of 1.9."}, "notes": ["The parameters are for atoms at rest. Velocities are for the γ ray of 89.4 keV.", "The isomer shift is against Ru metal, from the density at the nucleus by a straight line that is fitted to the measured shifts of 11 sites. Four of those are complex ions, which we calculated in salts of our own choice."], "values": {"sites": {"Ru": {"isomer_shift_mm_per_s": -0.46, "quadrupole_coupling_mm_per_s": 0}}}, "structure": {"cell": {"a": 6.081}, "sites": [["Sc", "4a", 0, 0, 0], ["Ru", "8c", 0.25, 0.25, 0.25], ["Si", "4b", 0.5, 0.5, 0.5]], "relaxed_in": "r²SCAN", "starting_structure": "a calculated one from the Alexandria database"}, "ground_state": {"method": "r²SCAN", "program": "dft", "energy_above_hull_meV_per_atom": 47, "magnetic_order": "none"}, "notes_on_the_results": {"notes": ["By Löwdin's projections, Ru's d orbitals hold 7.55 electrons. These counts move charge from anions to cations, so they compare only between sites with like neighbours, and to about 0.03 electron."]}, "run_times": {"this_property": ["r²SCAN single point with electric field gradients, 2 runs (4 atoms): 9 s (19×19×19 k-mesh) and 13 s (26×26×26 k-mesh) on 4 vCPUs (AMD EPYC).", "r²SCAN single point (4 atoms, 16×16×16 k-mesh): 7 s on 4 vCPUs (AMD EPYC).", "Together these used 1.9 vCPU-minutes."]}}